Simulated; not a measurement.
{"step": "CHCOH* → CCOH* + H*", "face": "Ru(0001)", "about": "Part of a network of reactions for the thermal atomic layer deposition of Ru on itself. The slab was cut from the crystal at rev-vdW-DF2's lattice (a = 2.711, c = 4.276 Å), and is 6.4 Å thick, with its lowest 50% of atoms held. In rev-vdW-DF2's tests of this slab with Cl, CO and an adatom, a finer k-mesh than the energies' moved an energy of adsorption by up to 0.01 eV (0.5%), a wider cell (where the site was the same) by 0.01 eV (0.6%), and more held layers by 0.07 eV (3.3%), where the percentages are of those energies' mean size.", "method": "Plane-wave PAW DFT in our DFT code. rev-vdW-DF2 made the structures and vibrations, from starts that learned potentials proposed, and r²SCAN+rVV10, optB88-vdW and RPBE are single points on those structures. optB88-vdW is close kin to rev-vdW-DF2, so their agreement shows little, and RPBE has no dispersion, so it binds large fragments too weakly. A star marks what is adsorbed. Each fragment is alone in its cell on a clean face, where a film that grows is crowded and rough. Energies are electronic, with no zero-point energy unless they say so. The slab is Ru64, with its lowest 32 atoms held, in a cell of 1.02 nm² by 22.5 Å, with a dipole correction. Its k-mesh is 2×2 shifted for structures and 3×3 shifted for energies, which are extrapolated from a Gaussian smearing of 0.2 eV. Each energy had a search for lower electronic states. rev-vdW-DF2's also tested for a magnet, and the other methods have spin only where it found one. Wavenumbers are with the slab held still, so by the reduced mass the stretch of a bond to one of its atoms is too low, by up to about half where that atom is much the lighter. Reactants and products are each at their lowest found, and apart, from runs that aren't among those timed here. Free molecules and solids were relaxed in rev-vdW-DF2 too, in cells and meshes of their own, and each method has one cutoff for them and the slab. Atoms count as bonded within 1.22 times the sum of their covalent radii plus 0.1 Å, and hollows of different stacking aren't told apart.", "search": "The learned potential PET-MAD began 18 scans and 40 guesses with the bonds half made, and refined the lowest, which it also tried at 24 other places. Another learned potential climbed from 32 copies of the lowest tops. DFT tried 3 of the lowest paths, and a lower one may exist. Moves between sites and conformers are taken to be faster than the step. One calculator jumped between all these structures, which is the likely cause of any warning on its trajectory's energy.", "known_errors": ["Against 15 barriers of small molecules on Ru, Rh, Ir and NiAl, derived from measurements (three are those of functionals that match molecular beams, one of them RPBE), the mean absolute error was 0.41 eV (46% of the mean size) in rev-vdW-DF2, 0.50 (55%) in r²SCAN+rVV10, 0.35 (39%) in optB88-vdW and 0.16 (18%) in RPBE. On average rev-vdW-DF2 put the 7 from the gas 0.56 eV (77%) too low, the 5 splittings on the surface 0.29 eV (31%) too low and the 3 recombinations 0.28 eV (22%) too high. In rev-vdW-DF2, 29 differences between them of over 0.2 eV (0.87 on average) were 58% off, and 86% had the right sign. So rev-vdW-DF2 missed our pass mark (0.2 eV and 25%, with differences under 50% off and 85% right in sign). RPBE met it. Trends between faces are barely tested. No measured case had a halogen, a precursor or a large ligand, or was on Mo or a silicide.", "A random 162 steps were searched again on PET-MAD alone, about three times as hard and from another seed. In rev-vdW-DF2 its top was over 0.1 eV lower (about 14% of a typical barrier) in 24, and that much higher in 11. Only 10 of the lower ones were converged saddles that lead to the products, and those were at most 0.5 eV lower.", "As a test of the program alone, VASP made r²SCAN+rVV10 single points on the same structures for 1099 steps of smaller fragments without spin. Its barriers differed from our DFT code's by a mean 0.004 eV (0.6% of their mean size), and by at most 0.03."], "outcome": "The top is a saddle that was converged on DFT's forces, with a negative curvature along its mode. DFT relaxations from its two sides gave the structures before and after it. Those could stop at 0.05 eV/Å, so either may be a shelf and no true minimum.", "top_above_the_reactants_eV": {"rev-vdW-DF2": 0.74, "r²SCAN+rVV10": 0.73, "optB88-vdW": 0.8, "RPBE": 0.79, "range": "0.07 eV, 9% of their mean size (0.07 eV without RPBE)"}, "top_above_the_free_molecule_eV": {"rev-vdW-DF2": -2.92, "r²SCAN+rVV10": -3.24, "optB88-vdW": -2.68, "RPBE": -1.97, "range": "1.27 eV, 47% of their mean size (0.56 eV without RPBE)", "signs": "agree"}, "reaction_energy_eV": {"rev-vdW-DF2": 0.01, "r²SCAN+rVV10": -0.06, "optB88-vdW": 0.07, "RPBE": 0.06, "range": "0.13 eV, of values near zero (0.13 eV without RPBE)", "signs": "differ"}, "rates": {"about": "By transition-state theory, at kT/h over the highest in free energy of the top and the two sides, with no tunnelling, diffusion or count of equivalent paths. Where two fragments meet, a constant is per site, and is to be multiplied by both coverages. The adsorbate's atoms vibrate harmonically on a rigid slab, with imaginary modes and those under 50 cm⁻¹ raised to that, which understates the entropy of what is loosely bound.", "°C": [200, 300, 400], "forward": {"rev-vdW-DF2_zero_point_change_to_the_top_eV": -0.14, "rev-vdW-DF2_prefactor_over_the_top_at_300_°C_per_s": "9.7e+12", "log10_rate_constant_per_s": {"rev-vdW-DF2": [6.5, 7.7, 8.5], "r²SCAN+rVV10": [6.6, 7.8, 8.6], "optB88-vdW": [5.9, 7.2, 8.1], "RPBE": [6.0, 7.2, 8.2], "range": [0.7, 0.6, 0.5], "range_without_RPBE": [0.7, 0.6, 0.5]}}, "backward": {"rev-vdW-DF2_zero_point_change_to_the_top_eV": -0.03, "rev-vdW-DF2_prefactor_over_the_top_at_300_°C_per_s": "1.4e+13", "log10_rate_constant_per_s": {"rev-vdW-DF2": [5.6, 7.0, 7.9], "r²SCAN+rVV10": [5.0, 6.5, 7.5], "optB88-vdW": [5.6, 7.0, 8.0], "RPBE": [5.6, 7.0, 8.0], "range": [0.6, 0.5, 0.5], "range_without_RPBE": [0.6, 0.5, 0.5]}}, "from_the_gas": {"about": "Of an ideal gas that is trapped at every collision, and then either leaves or takes this step, on 15 sites a nm².", "collisions_per_site_and_s_at_10_Pa": [12000.0, 11000.0, 10000.0], "log10_chance_per_collision": {"rev-vdW-DF2": [0.0, 0.0, 0.0], "r²SCAN+rVV10": [0.0, 0.0, 0.0], "optB88-vdW": [0.0, 0.0, 0.0], "RPBE": [0.0, 0.0, 0.0], "range": [0.0, 0.0, 0.0], "range_without_RPBE": [0.0, 0.0, 0.0]}}}, "in_rev-vdW-DF2": {"apart": {"CHCOH*": "C to 3 Ru (×2)", "CCOH*": "C to 3 Ru (×2)", "H*": "H to 3 Ru"}, "along_the_path": {"before": {"eV_against_the_top_on_the_structures_mesh": -0.77, "parting_C1–H2_Å": 1.1, "bonded": "C to 3 Ru (×2)"}, "top": {"eV_against_the_top_on_the_structures_mesh": 0.0, "parting_C1–H2_Å": 1.62, "bonded": "C to 3 Ru (×2); H to 1 Ru"}, "after": {"eV_against_the_top_on_the_structures_mesh": -0.72, "parting_C1–H2_Å": 3.25, "bonded": "C to 3 Ru (×2); H to 3 Ru"}}, "at_the_top": {"bonds_to_the_slab_Å": {"C1–Ru(s)": [1.98, 2.02, 2.03], "H2–Ru(s)": [1.7], "C3–Ru(s)": [2.22, 2.28, 2.29]}, "own_bonds_Å": {"C1–C3": 1.42, "C3–O4": 1.35, "O4–H5": 0.98}, "bader_charge_e": -0.66, "bader_charges_e": {"C1": -0.48, "H2": -0.02, "C3": 0.32, "O4": -1.05, "H5": 0.57}, "work_function_eV": {"clean": 5.3, "with_it": 5.07}, "d_band_centre_of_the_bonded_atoms_when_clean_eV": -1.46, "largest_move_of_a_slab_atom_Å": 0.15, "wavenumbers_cm-1": "922i 93 172 315 338 351 386 429 491 664 983 1200 1324 1716 3610", "structure_Å": "C1 0.00 0.00 1.18; H2 -0.01 1.48 1.82; C3 -0.01 -1.34 1.65; O4 -0.01 -1.66 2.97; H5 -0.02 -2.63 3.06; Ru(s) -1.49 -0.75 0.03; Ru(s) 1.48 -0.75 0.02; Ru(s) 0.00 1.69 0.13; Ru(s) 0.00 -2.94 0.10"}}, "notes": ["No barrier was sought between the gas and its adsorbed state."], "run_times": ["a search for a fragment's poses with the learned potential PET-MAD (69 atoms): 148 s on 16 vCPUs (AMD EPYC).", "a search for a step's saddles with the learned potential PET-MAD (69 atoms): 402 s on 16 vCPUs (AMD EPYC).", "rev-vdW-DF2 search for a saddle and its ends in our DFT code, with the learned potential PET-MAD choosing the steps, 2 runs (69 atoms): 233 to 394 s each on 16 vCPUs (AMD EPYC).", "rev-vdW-DF2 relaxation of a slab in our DFT code (64 atoms): 29 s on 16 vCPUs (AMD EPYC).", "rev-vdW-DF2 single point on a slab in our DFT code, with a search for lower electronic states, 3 runs (64 to 69 atoms): 16 to 310 s each on 16 vCPUs (AMD EPYC).", "r²SCAN+rVV10 single point on a slab in our DFT code, with a search for lower electronic states, 2 runs (64 to 69 atoms): 126 to 130 s each on 16 vCPUs (AMD EPYC).", "optB88-vdW single point on a slab in our DFT code, with a search for lower electronic states, 2 runs (64 to 69 atoms): 32 to 58 s each on 16 vCPUs (AMD EPYC).", "RPBE single point on a slab in our DFT code, with a search for lower electronic states, 2 runs (64 to 69 atoms): 24 to 55 s each on 16 vCPUs (AMD EPYC).", "searches for saddles and their ends with a learned potential, and not DFT (69 atoms): 17 s on one shared H100.", "rev-vdW-DF2 force constants of an adsorbate by finite differences in our DFT code (69 atoms): 319 s on 16 vCPUs (AMD EPYC)."]}